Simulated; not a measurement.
{"formula": "Cd4TeSe3", "space_group": "P-43m", "property": "surface energy and band edges", "of": {"face": "(1 1 0)", "terminations": ["Cd2TeSe, with Cd2Se2 at 2.19 Å beneath it as cut", "Cd2Se2, with Cd2TeSe at 2.19 Å beneath it as cut"]}, "method": {"name": "r²SCAN+rVV10 on a slab, with HSE06 for the band edges that are marked so", "program": "dft", "known_error": "In our tests on ten faces, ionisation energies were on average 0.4 eV off in HSE06 and 0.8 in r²SCAN, and up to 1.1 and 1.7 too low (MgO), and seven faces' affinities 0.3 and 0.4 eV off on average, and up to 0.9 and 1.2; the surface energy is untested."}, "notes": ["The cut breaks 5.5 Cd–Se (2.66 Å) and 1.8 Cd–Te (2.78 Å) bonds per nm², for the two new faces together.", "The slab's two sides differ, so its energy and stress are their means, and any pair of numbers is in the order of the terminations.", "The slab is bare and stoichiometric. A learned potential (PET-OMat) chose its cut and starting positions, from which r²SCAN+rVV10 relaxed it, with its middle held. A reconstruction may have been missed.", "The remaining notes are on the crystal's structure and ground state.", "Without spin–orbit coupling, a narrow gap in r²SCAN+rVV10 of a compound of Sb, Te, Hg or Tl can be too wide as well as too narrow.", "With spin–orbit coupling a gap in r²SCAN+rVV10 is usually too narrow, so it needn't be nearer the real one than the gap without."], "values": {"mean_surface_energy_J_per_m2": 0.43, "ionisation_energy_eV": [5.87, 5.81], "electron_affinity_eV": [4.94, 4.88], "ionisation_energy_hse06_eV": [6.14, 6.06], "electron_affinity_hse06_eV": [4.74, 4.66], "mean_tensile_surface_stress_averaged_over_directions_N_per_m": 0.3, "outer_atoms_move_out_from_slab_middle_A": [{"Se": 0.13, "Cd": -0.61, "Te": 0.36}, {"Cd": -0.5, "Se": 0.15}]}, "structure": {"cell": {"a": 6.206}, "sites": [["Cd", "4e", 0.2589, 0.2589, 0.2589], ["Te", "1a", 0, 0, 0], ["Se", "3c", 0, 0.5, 0.5]], "relaxed_in": "r²SCAN+rVV10", "starting_structure": "an ordered model of a disordered alloy, made by putting other elements into a structure from the Materials Project or the Crystallography Open Database and relaxing it with the learned potential PET-OMat", "slab": {"atoms": 40, "thickness_A": 21.9, "surface_cell": {"a": 6.21, "b": 8.78, "gamma": 90.0}}}, "ground_state": {"method": "r²SCAN+rVV10", "program": "dft", "energy_above_hull_meV_per_atom": 11, "magnetic_order": "none"}, "notes_on_the_results": {"notes": ["The values leave out spin–orbit coupling, which takes the crystal's gap from 0.93 to 0.77 eV, and can move both band edges."]}, "run_times": {"this_property": ["The learned potential PET-OMat, first guess at the structure, which DFT may not use (8 atoms): 7 s on 4 vCPUs (Intel Xeon).", "The learned potential PET-OMat, screening and relaxations of candidate slabs, 3 runs (at most 128 atoms): from 56 s (1 face) to 4.7 min (9 faces) on 16 vCPUs (AMD EPYC), summing to 6.7 min.", "r²SCAN+rVV10 single point, 14 runs: from 23 s (24 atoms, 20 k-points, cell with vacuum) to 3.1 min (96 atoms, 9 k-points, cell with vacuum) on 16 vCPUs (AMD EPYC), summing to 17 min.", "r²SCAN+rVV10 single point, 5 runs: from 16 s (8 atoms, 160 k-points) to 46 s (24 atoms, 6 k-points, cell with vacuum) on 4 vCPUs (AMD EPYC), summing to 2.6 min.", "r²SCAN+rVV10 relaxation in a fixed cell, 8 runs (cell with vacuum): from 46 s (24 atoms, 16 k-points, 6 steps) to 3.5 min (96 atoms, 4 k-points, 6 steps) on 16 vCPUs (AMD EPYC), summing to 14 min.", "r²SCAN+rVV10 single point with band energies, 4 runs (cell with vacuum): from 55 s (32 atoms, 25 k-points, bands at 13 k-points) to 7.8 min (96 atoms, 9 k-points, bands at 12 k-points) on 16 vCPUs (AMD EPYC), summing to 14 min.", "r²SCAN+rVV10 single point with band energies, 2 runs (8 atoms, bands at 1 k-point): 8 s (54 k-points) and 9 s (5×5×5 k-mesh) on 4 vCPUs (AMD EPYC).", "HSE06 single point with band energies (8 atoms, 54 k-points, bands at 1 k-point): 27 s on 16 vCPUs (AMD EPYC).", "HSE06 single point, 3 runs (cell with vacuum): from 7.5 min (24 atoms, 6 k-points) to 46 min (32 atoms, 6 k-points) on 16 vCPUs (AMD EPYC), summing to 70 min.", "HSE06 single point, out of memory (64 atoms, 4 k-points, cell with vacuum): 47 s on 16 vCPUs (AMD EPYC).", "Together these used 33 vCPU-hours.", "These runs were for 4 cuts of its faces together."]}}